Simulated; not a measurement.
{"formula": "GdI2", "space_group": "R3m", "property": "relaxed structure and formation energy", "method": {"name": "r²SCAN+rVV10", "program": "our DFT code", "known_error": "On layered crystals in our tests, it missed measured formation enthalpies by 0.08 eV per atom and volumes by 1.9% on average. Its competing phases and elements may have used any of our builds. Put on one zero, their energies agreed within 0.13 meV per atom in nine of ten, but about one magnetic run in fifty ended in another state."}, "notes": ["The values with spin–orbit coupling rest on a further run, with no atom moved and the spins started along c. All the others leave it out. In our tests on six compounds, our DFT code and VASP differed by 0.01 eV per atom on average in the coupling's effect on the formation energy.", "The hull is built from a list of measured and predicted phases of these elements, in the same method. Most of those were relaxed by a learned potential and then loosely by DFT, which in a few left the potential's cell as it was.", "A label such as I1 counts that element's sites, in the structure's order.", "With spin–orbit coupling a gap in r²SCAN+rVV10 is usually too narrow, so it needn't be nearer the real one than the gap without.", "r²SCAN+rVV10 can choose the wrong magnetic order, or give one to a crystal that really has none."], "caution": "Some of these results are doubtful; see the notes after them.", "values": {"formation_energy_eV_per_atom": -1.533, "energy_above_hull_meV_per_atom": 0, "cohesive_energy_eV_per_atom": 3.93, "band_gap_eV": 0.54, "gap_is_direct": false, "least_direct_gap_eV": 1.15, "density_g_per_cm3": 6.24, "volume_Å3_per_atom": 36.45, "magnetic_order": "ferromagnetic", "kind_of_order_is_decided_in_this_method": false, "net_moment_μB_per_formula_unit": 8.0, "formation_energy_with_spin_orbit_eV_per_atom": -1.516, "band_gap_with_spin_orbit_eV": 0.41, "dimensions_of_bonding": 2, "is_polar": true, "nearest_neighbours_Å": {"Gd–I": 3.12}, "neighbours": {"Gd": "6 I (3 at 3.12 and 3 at 3.13 Å) [GdI₆ trigonal prism]", "I1": "3 Gd at 3.12 Å", "I2": "3 Gd at 3.13 Å"}, "lowest_mixture_of_other_formulas": [{"formula": "Gd2I5", "space_group": "P2_1/m", "share_of_atoms": 0.778, "formation_energy_eV_per_atom": -1.558, "structure_is_by_analogy": true}, {"formula": "GdI", "space_group": "R-3m", "share_of_atoms": 0.222, "formation_energy_eV_per_atom": -1.121, "structure_is_from": "Alexandria"}], "energy_above_that_mixture_meV_per_atom": -72}, "measured": ["Measured on GdI2 (P63/mmc): saturation moment per atom 2.44 μB (bulk).", "Measured on GdI2 (P63/mmc): saturation moment per atom 2.443 μB (powder, magnetisation)."], "structure": {"cell": {"a": 4.084, "c": 22.709}, "sites": [["Gd", "3a", 0, 0, 0], ["I", "3a", 0, 0, 0.2431], ["I", "3a", 0, 0, 0.4237]], "relaxed_in": "r²SCAN+rVV10", "before_relaxation": {"source": "a calculated one from the Alexandria database", "space_group": "R3m", "cell": {"a": 4.174, "c": 24.518}, "sites": [["Gd", "3a", 0, 0, 0], ["I", "3a", 0, 0, 0.2506], ["I", "3a", 0, 0, 0.416]]}}, "notes_on_the_results": {"notes": ["DFT reaches this structure both by itself and after a learned potential has taken the relaxation's first steps. No distortion of lower symmetry was looked for, except any that an order of spins or orbitals brings, so the crystal may be unstable against one.", "Through its 6 I, Gd shares edges with 6 Gd.", "The strongest bonds, judged by their lengths, form layers, and the shortest contact between those is I–I at 4.19 Å.", "The formation energy is relative to ferromagnetic hcp Gd and solid I₂.", "Another structure of this formula, one built by analogy with a form of PrI₂, in space group F-43m, lies 69 meV per atom above the crystal.", "The magnetic order is undecided, since the lowest states are too close to rank with confidence.", "The gap depends on the order: in r²SCAN+rVV10 and on the same k-points, another state, with opposed spins and no net moment, has a gap that is 0.31 eV wider.", "The band gap runs from the top of the valence bands at the zone-boundary point k = (0, 0, 1.5) in the majority spin to the bottom of the conduction bands at a point near k = (0, 0.43, 0.47) in the other. The least direct gap within one spin lies at the zone-boundary point k = (0, 0, 1.5). Here k is in the reciprocal axes of the conventional cell.", "At its size, the gap in r²SCAN+rVV10 is typically 20 to 40% too narrow, by our tests, and can be under half the real one."]}, "run_times": {"relaxation_and_ground_state": ["The learned potential PET-OMat, first guess at the structure, which DFT may not use (3 atoms): 11 s on 4 vCPUs (Intel Xeon).", "Our DFT code, r²SCAN+rVV10 single point, 16 runs (spin-polarised): from 9 s (3 atoms, 108 k-points, light settings) to 33 s (6 atoms, 100 k-points, light settings) on 4 vCPUs (Intel Xeon), summing to 4.4 min.", "Our DFT code, r²SCAN+rVV10 single point (12 atoms, 64 k-points, spin-polarised, light settings): 14 s on 16 vCPUs (Intel Xeon).", "Our DFT code, r²SCAN+rVV10 relaxation, 4 runs (3 atoms, spin-polarised): from 17 s (100 k-points, 2 steps) to 47 s (196 k-points, 8 steps) on 4 vCPUs (Intel Xeon), summing to 1.7 min.", "Our DFT code, r²SCAN+rVV10 relaxation, 2 runs (spin-polarised): 10 s (3 atoms, 392 k-points, 2 steps) and 18 s (6 atoms, 196 k-points, 4 steps) on 16 vCPUs (Intel Xeon).", "Our DFT code, r²SCAN+rVV10 single point with band energies, 3 runs (3 atoms, spin-polarised): from 13 s (108 k-points, bands at 14 k-points) to 56 s (392 k-points, bands at 151 k-points) on 4 vCPUs (Intel Xeon), summing to 98 s.", "Our DFT code, r²SCAN+rVV10+SOC single point with band energies (3 atoms, 108 k-points, bands at 14 k-points): 23 s on 4 vCPUs (Intel Xeon).", "Our DFT code, r²SCAN+rVV10+SOC single point with band energies (3 atoms, 108 k-points, with a search for the band edges over many further k-points): 17 s on 16 vCPUs (Intel Xeon).", "Together these used 49 vCPU-minutes."]}}